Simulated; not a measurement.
{"formula": "LaGaO3", "space_group": "Pnma", "property": "the electronic and static permittivities, Born charges and optical vibrations at Γ", "method": {"name": "the dielectric response, starting from the crystal as relaxed in RPBE", "program": "our DFT code", "run_in": "RPBE", "as_run": ["Our DFT code calculated the response to a field and the vibrations at Γ by perturbation theory in RPBE, for the relaxed crystal."], "by_quantity": ["birefringence: RPBE, of the electrons alone, at long wavelengths; in size", "refractive index: RPBE, of the electrons alone, at long wavelengths"], "in_general": "Perturbation theory gives the electronic permittivity and, except in most magnets, the Born charges. Where it can't take the ground state's functional, another stands in. Harmonic vibrations give the ions' part. Against measurements, r²SCAN's electronic permittivity was typically 5% off (HSE06's 2%), at worst 31% high or 66% low, and the top frequency 3%. Across 120 crystals, r²SCAN's static permittivity was typically 4% off below 20, and 21% above. Our DFT code gives the electrons' response and force constants. A repeat uses VASP. Our own scripts take slopes where runs give only forces or Berry phases, impose symmetry and sum rules, find the modes, and apply Gonze and Lee's formulas."}, "notes": ["Our DFT code calculated the response to a field and the vibrations at Γ by perturbation theory in RPBE, for the relaxed crystal."], "values": {"electronic_permittivity": 5.07, "static_permittivity": 32.2, "refractive_index": 2.252, "birefringence": 0.028, "lowest_optical_vibration_at_Γ_in_cm⁻¹": 80, "highest_vibration_at_Γ_without_the_longitudinal_shift_in_cm⁻¹": 612, "highest_vibration_at_Γ_with_the_longitudinal_shift_in_cm⁻¹": 612}, "structure": {"cell": {"a": 5.653, "b": 7.955, "c": 5.599}, "sites": [["La", "4c", 0.0369, 0.25, 0.4913], ["Ga", "4a", 0, 0, 0], ["O", "4c", -0.0179, 0.25, 0.9209], ["O", "8d", 0.2131, 0.5426, 0.7145]], "relaxed_in": "RPBE", "starting_structure": "a measured one from the Crystallography Open Database"}, "notes_on_the_results": {"notes": ["Electronic permittivity ε∞, with the ions held: 5.04 along a, 5.02 along b and 5.14 along c, with a mean of 5.07. Well below the gap and above the vibrations, the mean gives a refractive index of 2.252, and the birefringence is 0.028.", "Born charges in e, as means over directions: La +4.28, Ga +3.43, O1 −2.58 (principal values −2.82, −2.78 and −2.16), O2 −2.56 (principal values −2.87, −2.48 and −2.34).", "Static permittivity, with the ions free and the cell held: 33.8 along a, 31.6 along b and 31.1 along c, with a mean of 32.2. Of the 27.1 that the ions add to the mean, 3.91 comes from the vibration at 232 cm⁻¹ (kinetic energy 62% O and 38% Ga), 3.55 from that at 144 cm⁻¹ (44% La, 34% Ga and 22% O) and 3.16 from that at 225 cm⁻¹ (57% Ga and 43% O). The lowest vibration that adds 0.1 or more is at 102 cm⁻¹ (78% La and 20% Ga), and adds 0.19. The polar vibrations' mean frequency, weighted by what each adds and taken over inverse squares, is 179 cm⁻¹.", "Optical vibrations at Γ, without the longitudinal shift, run from 80 to 612 cm⁻¹, and number 57. The lowest one's kinetic energy is 92% La, and the highest one's 100% O. With the field that a long polar wave brings, the polar vibrations reach 577 cm⁻¹ at most, so the highest frequency is still the 612 of one that isn't polar."]}, "run_times": {"this_calculation": ["Our DFT code, RPBE DFPT Γ-point phonons, permittivity and Born charges with their ground state (20 atoms, 36 k-points, 144-point k-mesh for the field's response in a reduced basis): 2.6 min on 16 vCPUs (AMD EPYC)."]}}